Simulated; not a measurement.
{"material": "amorphous Ta₁O₂.₁₄N₀.₂₄ on GaN", "family": "amorphous insulators on GaN and silicon carbide", "design": {"channel": "GaN", "host": "Ta", "guest": null, "share": 0.5, "nitrogen": 0.1}, "what": "one cell of amorphous Ta₁O₂.₁₄N₀.₂₄", "formula": "Ta29N7O62", "method": "Quenched from the melt with the learned potential PET-MAD, which also gave the vibrations, and relaxed with its cell in r²SCAN (our DFT code). The gap with vibrations is from one snapshot, so its difference from the gap at rest is noisy. A gap is at Γ. It passes over one filled level for every 20 anions, and up to as many empty ones that are spread over fewer than ten atoms. The optical permittivity is from r²SCAN in VASP.", "check_against_measurements": {"summary": "Barriers for holes were compared with 18 photoemission values from three groups, mostly of simple oxides on GaN. A change of insulator within one group's values was 0.63 eV off, against 1.03 eV for predicting no change, but among the metal oxides alone it was hardly better than predicting no change. Barriers for electrons failed the same check (1.6 eV off, no better than no change), and oxynitrides, the interface's own dipole and the other properties are unchecked.", "properties": {"barrier for holes": {"bar": "missed, with an error in a change of 0.63 eV, where 0.5 was allowed and predicting no change gives 1.03", "least_change_taken_as_resolved": "0.65 eV"}}, "failed": {"barrier for electrons": "an error in a change of 1.63 eV, against a bar of 0.50 and 1.60 for predicting no change"}}, "known_limit": "Against 12 measured cases on GaN and SiC, ten of this method's conduction edges were within about 0.8 eV, as often high as low. MgO's was about 3 eV too low, and that of an oxide of Al and Ti 1.5 eV too high. So a change in the barrier for electrons between insulators was no better than predicting none.", "caveats": ["By our own rule, a cell is partly crystallised if its cations' strongest Bragg peak is over half a perfect crystal's. Glassy ones have 0.15 to 0.4 of it, and some lie between.", "The hybrid's gaps of these glasses can miss those of real films by about 2 eV either way. Silica's is 9.9 eV against a measured 8.9 (Afanas'ev and Stesmans, 2000), and MgO's barriers on GaN are 2.3 eV for holes and 0.1 for electrons, against a measured 1.2 and 2.8 (Supardan and colleagues, 2019)."], "quench_ps": 14.4, "partly_crystallised": false, "density_g_cm3": 7.218, "optical_permittivity_zz": 4.247, "gap_ev": {"r2scan": 3.522, "hse06": 4.435, "dielectric_dependent_pbe0": 5.072, "dielectric_dependent_pbe0_with_vibrations": 5.034}, "cations": {"Ta": {"anions_around": 5.586, "median_bond_angstrom": 1.976}}, "largest_force_left_ev_angstrom": 0.061, "structure_from_learned_potential": {"lattice_angstrom": [[11.303, 0.0, 0.0], [0.0, 11.303, 0.0], [0.0, 0.0, 11.303]], "sites_fractional": [["O", 0.1536, 0.9101, 0.2331], ["Ta", 0.6973, 0.6626, 0.3214], ["Ta", 0.4584, 0.6277, 0.5362], ["N", 0.3072, 0.9878, 0.407], ["Ta", 0.6791, 0.7837, 0.9016], ["Ta", 0.4312, 0.8974, 0.717], ["O", 0.5765, 0.9177, 0.8118], ["O", 0.4833, 0.0161, 0.2749], ["O", 0.008, 0.62, 0.1506], ["O", 0.5361, 0.7323, 0.965], ["O", 0.8297, 0.816, 0.5307], ["O", 0.7105, 0.932, 0.99], ["O", 0.1846, 0.7223, 0.9673], ["N", 0.4211, 0.4998, 0.3313], ["O", 0.4774, 0.9718, 0.5819], ["Ta", 0.6452, 0.0604, 0.9099], ["O", 0.2395, 0.3579, 0.702], ["O", 0.1582, 0.1373, 0.7014], ["O", 0.8585, 0.4117, 0.0619], ["Ta", 0.3237, 0.045, 0.949], ["O", 0.6765, 0.6505, 0.7884], ["Ta", 0.7834, 0.4025, 0.2415], ["O", 0.703, 0.3937, 0.7748], ["O", 0.7841, 0.8513, 0.7763], ["O", 0.9171, 0.6815, 0.3576], ["O", 0.1966, 0.4509, 0.9617], ["O", 0.5747, 0.1992, 0.5297], ["O", 0.7468, 0.493, 0.3824], ["O", 0.4991, 0.0889, 0.9746], ["Ta", 0.1711, 0.4545, 0.582], ["N", 0.9419, 0.376, 0.3395], ["Ta", 0.8949, 0.4225, 0.5083], ["O", 0.8818, 0.026, 0.3207], ["Ta", 0.0977, 0.3014, 0.3027], ["N", 0.8485, 0.5727, 0.5952], ["O", 0.1355, 0.5756, 0.7091], ["O", 0.3185, 0.5342, 0.5572], ["Ta", 0.3231, 0.2129, 0.7007], ["Ta", 0.3351, 0.9585, 0.234], ["O", 0.3731, 0.5973, 0.0965], ["O", 0.6772, 0.129, 0.754], ["Ta", 0.9642, 0.6947, 0.5245], ["Ta", 0.0609, 0.7429, 0.2714], ["O", 0.9918, 0.2476, 0.8977], ["Ta", 0.382, 0.6461, 0.261], ["O", 0.1639, 0.9912, 0.9231], ["O", 0.798, 0.707, 0.9926], ["Ta", 0.8955, 0.5819, 0.0441], ["O", 0.6119, 0.6699, 0.4653], ["O", 0.8254, 0.2391, 0.1948], ["Ta", 0.0089, 0.0065, 0.214], ["O", 0.0712, 0.2969, 0.1186], ["O", 0.2515, 0.3389, 0.2258], ["N", 0.371, 0.7362, 0.4236], ["O", 0.3739, 0.0593, 0.7753], ["O", 0.6177, 0.3622, 0.2254], ["Ta", 0.1617, 0.5881, 0.8708], ["Ta", 0.7789, 0.9488, 0.4257], ["O", 0.0869, 0.1374, 0.3042], ["Ta", 0.7046, 0.5297, 0.6835], ["O", 0.7572, 0.1737, 0.9721], ["O", 0.9594, 0.0211, 0.7917], ["O", 0.7404, 0.8225, 0.3166], ["O", 0.0077, 0.7929, 0.6634], ["Ta", 0.2366, 0.3183, 0.0466], ["O", 0.7701, 0.5678, 0.1806], ["Ta", 0.4467, 0.357, 0.2448], ["Ta", 0.6328, 0.262, 0.6674], ["O", 0.5619, 0.4986, 0.6048], ["Ta", 0.8947, 0.9141, 0.6804], ["Ta", 0.2542, 0.8479, 0.4857], ["Ta", 0.8961, 0.2378, 0.0421], ["O", 0.3639, 0.878, 0.8983], ["O", 0.3526, 0.1714, 0.5507], ["O", 0.4658, 0.7339, 0.6633], ["O", 0.7648, 0.3373, 0.5683], ["Ta", 0.4712, 0.0848, 0.4385], ["O", 0.9755, 0.0839, 0.0725], ["N", 0.249, 0.2032, 0.9186], ["Ta", 0.0858, 0.1184, 0.8438], ["O", 0.2077, 0.6641, 0.2581], ["N", 0.0968, 0.795, 0.4389], ["O", 0.5577, 0.6779, 0.2393], ["O", 0.4386, 0.2261, 0.3412], ["Ta", 0.3635, 0.7169, 0.98], ["O", 0.1763, 0.3511, 0.4422], ["O", 0.6347, 0.0161, 0.429], ["O", 0.4028, 0.3371, 0.0779], ["O", 0.0116, 0.365, 0.6062], ["O", 0.3685, 0.8177, 0.1521], ["O", 0.8477, 0.0285, 0.566], ["O", 0.2714, 0.8647, 0.6498], ["O", 0.2983, 0.0731, 0.1175], ["O", 0.0556, 0.5529, 0.4915], ["O", 0.479, 0.2796, 0.7337], ["O", 0.9552, 0.8502, 0.1855], ["O", 0.3371, 0.6129, 0.8544], ["O", 0.9916, 0.5699, 0.9098]]}, "structure_after_r2scan": {"lattice_angstrom": [[11.013, -0.132, -0.04], [-0.132, 11.481, -0.254], [-0.04, -0.254, 11.538]], "sites_fractional": [["O", 0.152, 0.912, 0.2328], ["Ta", 0.7061, 0.6623, 0.3212], ["Ta", 0.4585, 0.6308, 0.5304], ["N", 0.3135, 0.9879, 0.4007], ["Ta", 0.6846, 0.7796, 0.8958], ["Ta", 0.4294, 0.9006, 0.7113], ["O", 0.578, 0.9126, 0.8085], ["O", 0.48, 0.0458, 0.2672], ["O", 0.0046, 0.6276, 0.1446], ["O", 0.5373, 0.7416, 0.963], ["O", 0.8332, 0.8174, 0.523], ["O", 0.7254, 0.9304, 0.9785], ["O", 0.1779, 0.7155, 0.9693], ["N", 0.4232, 0.5079, 0.3286], ["O", 0.474, 0.972, 0.5811], ["Ta", 0.6479, 0.0526, 0.9087], ["O", 0.2493, 0.3587, 0.6961], ["O", 0.1514, 0.1396, 0.7009], ["O", 0.8609, 0.4045, 0.0716], ["Ta", 0.3208, 0.0418, 0.9457], ["O", 0.6726, 0.644, 0.7865], ["Ta", 0.786, 0.4003, 0.241], ["O", 0.701, 0.3954, 0.775], ["O", 0.7861, 0.8375, 0.767], ["O", 0.9192, 0.6785, 0.3539], ["O", 0.2027, 0.4449, 0.9705], ["O", 0.5838, 0.1929, 0.538], ["O", 0.7565, 0.4969, 0.3798], ["O", 0.5, 0.0774, 0.978], ["Ta", 0.1696, 0.4532, 0.5886], ["N", 0.9456, 0.3756, 0.3411], ["Ta", 0.8931, 0.432, 0.5051], ["O", 0.8784, 0.0309, 0.3266], ["Ta", 0.1018, 0.2984, 0.3084], ["N", 0.8461, 0.5809, 0.5918], ["O", 0.1316, 0.5652, 0.7203], ["O", 0.3111, 0.5439, 0.5539], ["Ta", 0.3206, 0.2101, 0.7058], ["Ta", 0.3347, 0.9695, 0.2265], ["O", 0.3746, 0.61, 0.0939], ["O", 0.6817, 0.1252, 0.7606], ["Ta", 0.9677, 0.698, 0.5201], ["Ta", 0.0623, 0.7484, 0.2673], ["O", 0.9902, 0.2437, 0.9055], ["Ta", 0.3901, 0.6492, 0.258], ["O", 0.1548, 0.9922, 0.9138], ["O", 0.7963, 0.699, 0.9889], ["Ta", 0.8879, 0.5756, 0.0447], ["O", 0.6162, 0.6677, 0.4586], ["O", 0.8232, 0.2374, 0.1984], ["Ta", 0.0029, 0.0061, 0.216], ["O", 0.0732, 0.2871, 0.1224], ["O", 0.2513, 0.3465, 0.2292], ["N", 0.3779, 0.7386, 0.4191], ["O", 0.3727, 0.0578, 0.776], ["O", 0.6173, 0.3589, 0.2333], ["Ta", 0.1615, 0.5755, 0.8793], ["Ta", 0.7761, 0.9502, 0.4265], ["O", 0.0925, 0.1361, 0.3033], ["Ta", 0.7026, 0.5241, 0.6793], ["O", 0.756, 0.1705, 0.9771], ["O", 0.9477, 0.0236, 0.7884], ["O", 0.7451, 0.8214, 0.3179], ["O", 0.014, 0.7985, 0.6553], ["Ta", 0.2381, 0.314, 0.0493], ["O", 0.7661, 0.5624, 0.1802], ["Ta", 0.443, 0.3565, 0.2559], ["Ta", 0.6406, 0.2556, 0.679], ["O", 0.556, 0.5063, 0.6001], ["Ta", 0.8918, 0.9105, 0.6751], ["Ta", 0.2642, 0.8517, 0.4816], ["Ta", 0.8985, 0.2321, 0.0513], ["O", 0.3574, 0.8775, 0.8934], ["O", 0.3524, 0.1661, 0.5584], ["O", 0.4665, 0.7385, 0.6558], ["O", 0.7577, 0.3544, 0.5716], ["Ta", 0.4698, 0.0921, 0.4387], ["O", 0.9678, 0.0773, 0.0784], ["N", 0.2524, 0.2013, 0.9151], ["Ta", 0.0807, 0.1191, 0.8421], ["O", 0.2107, 0.6733, 0.2513], ["N", 0.1031, 0.7953, 0.4345], ["O", 0.5638, 0.6837, 0.2368], ["O", 0.435, 0.2407, 0.3621], ["Ta", 0.3623, 0.7239, 0.9804], ["O", 0.1792, 0.3484, 0.4472], ["O", 0.6244, 0.007, 0.4231], ["O", 0.4067, 0.3298, 0.0888], ["O", 0.007, 0.3695, 0.6032], ["O", 0.3736, 0.8321, 0.1454], ["O", 0.8375, 0.0259, 0.5705], ["O", 0.2659, 0.8652, 0.6443], ["O", 0.2878, 0.0739, 0.1102], ["O", 0.0558, 0.5542, 0.4957], ["O", 0.4844, 0.2726, 0.7394], ["O", 0.9475, 0.8507, 0.1905], ["O", 0.3389, 0.6102, 0.8606], ["O", 0.9875, 0.5481, 0.9159]]}, "run_times": ["r²SCAN and HSE06 on the channel's crystal in our DFT code (4 atoms): 11 s on 16 vCPUs (Intel Xeon).", "melt, quench and vibrations of the glass with PET-MAD, 6 runs (98 atoms): 808 to 2,066 s each on 4 vCPUs (AMD EPYC, Intel Xeon).", "r²SCAN relaxation of the glass in our DFT code, 6 runs (98 atoms): 106 to 384 s each on 16 vCPUs (AMD EPYC).", "levels of the glass in our DFT code, once with HSE06 and twice with dielectric-dependent PBE0, 6 runs (98 atoms): 179 to 394 s each on 16 vCPUs (AMD EPYC).", "melt and quench of the insulator on the channel with PET-MAD, 10 runs (278 atoms): 746 to 6,553 s each on 16 vCPUs (AMD EPYC, Intel Xeon).", "r²SCAN relaxation of the stack in our DFT code, 10 runs (368 atoms): 417 to 1,246 s each on 16 vCPUs (AMD EPYC, Intel Xeon)."]}